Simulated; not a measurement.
{"formula": "FrKTe5", "space_group": "Cm", "property": "refractive index and optical absorption", "method": {"name": "r²SCAN+rVV10 by independent particles, moved to HSE06's gap, without excitons, local fields, phonons or spin–orbit coupling", "program": "dft", "known_error": "In our tests on 54 crystals with direct gaps over 1.2 eV, it missed the refractive index measured below the gap by 3% on average, while Abbe numbers were about a quarter too high, and absorption near the edge was often only half the measured."}, "notes": ["If p, d or f levels of Te form a band edge, spin–orbit coupling mixes them, which can brighten a weak or forbidden transition, though not one that parity forbids, and can shrink the spread between polarisations.", "The remaining notes are on the crystal's structure and ground state.", "Nearly all the compounds of Fr from which the hull is built are copies of like elements' compounds, so a missing competing phase is likelier than usual.", "Without spin–orbit coupling, a narrow gap in r²SCAN+rVV10 of a compound of Sb, Te, Hg or Tl can be too wide as well as too narrow."], "caution": "Some of these results are doubtful; see the notes after them.", "structure": {"cell": {"a": 11.958, "b": 9.246, "c": 5.754, "beta": 117.47}, "sites": [["Fr", "2a", 0, 0, 0], ["K", "2a", 0.3653, 0, 0.7165], ["Te", "2a", 0.6821, 0, 0.3607], ["Te", "4b", 0.0927, 0.2679, 0.6058], ["Te", "4b", 0.2773, 0.2587, 0.1272]], "relaxed_in": "r²SCAN+rVV10", "starting_structure": "a guess, made by putting other elements into another crystal's structure, with its cell estimated from like compounds, by learned potentials and a fit to DFT's volumes"}, "values": {"refractive_index_at_long_wavelengths": 3.31, "electronic_permittivity": 11.1, "refractive_index_at_589_nm": 3.88, "refractive_index_at_589_nm_by_polarisation": {"nearly perpendicular to the bc plane": 2.1, "along b": 4.64, "at 8° from c": 4.89}, "birefringence_at_long_wavelengths": 0.611, "birefringence_at_589_nm": 2.784, "abbe_number": null, "onset_of_direct_absorption_at_1_per_μm_eV": 1.29, "onset_above_band_gap_eV": 0.33, "onset_of_direct_absorption_at_10_per_μm_eV": 1.38, "direct_absorption_at_589_nm_per_μm": 26, "efficiency_of_an_ideal_solar_cell_0.5_μm_thick_by_direct_absorption_percent": 22.2}, "ground_state": {"method": "r²SCAN+rVV10", "program": "dft", "energy_above_hull_meV_per_atom": 19, "magnetic_order": "none"}, "notes_on_the_results": {"notes": ["Every transition is moved up by 0.40 eV, which makes the least direct gap 1.23 eV, as in HSE06. The band gap in HSE06 is 0.96 eV, and without phonons nothing is absorbed between the two.", "The transition across r²SCAN+rVV10's least direct gap, at Γ, is forbidden or nearly so: its Kane energy 2|p|²/m is under 0.01 eV. The first transition at that point whose mean Kane energy is 1 eV or more lies 0.46 eV higher.", "Some polarisation reaches 1 per μm at 1.27 eV, and at 1.43 eV all of them do, a spread of 0.15 eV. The first polarisation lies at 47° from a and the last at 19° from c, 89° apart.", "Up to 8 eV, the mean ε₂, smoothed by 0.1 eV, has peaks of 17 at 2.6 eV and 4.9 at 6.0 eV.", "Light of 589 nm lies above the direct gap, so the index there is the real part of a complex one, which we haven't tested and which can change fast with the wavelength. The mean index doesn't rise from 656 nm to 486, where it is 3.76 and 3.44, so it has no Abbe number.", "The mean indices, the absorption, its onsets and the efficiency are from n and k averaged over the three principal polarisations, whose permittivities are the eigenvalues of the complex tensor. The electronic permittivity is the mean of those eigenvalues in the static limit, and so needn't be the mean index squared. At 589 nm the three polarisations have indices of 2.13, 4.64 and 4.87, and coefficients 4πk/λ of 41, 25 and 14 per μm. The principal polarisations aren't all linear here, so their indices differ from those of linear ones, which give the birefringence. The onsets that are given for single polarisations are for linear ones, which needn't be these. Where the polarisations differ much, a real film or powder can be far from their mean, depending on its grains' size and orientation.", "Sunlight (AM1.5G) offers 50.5 mA/cm² above the band gap of 0.96 eV, of which a film 500 nm thick on a mirror, with no reflection at its front, absorbs 36.4 by direct transitions. With only the radiative loss of a perfect absorber with that gap, a film's efficiency would be 22.2%.", "Spin–orbit coupling, which is left out, narrows the least direct gap by 0.10 eV, and may move the onsets by as much.", "The onsets share the error of HSE06's gap. In our tests on 27 semiconductors to which it gave under 1 eV, HSE06 missed the measured gap by 0.2 eV on average."]}, "run_times": {"this_property": ["HSE06 single point with band energies (7 atoms, 75 k-points, bands at 8 k-points): 51 s on 32 vCPUs (Intel Xeon).", "r²SCAN+rVV10 single point with independent-particle optics, 2 runs (7 atoms, 120 k-points): 1.7 min (1 k-point for the optics, 13 empty bands) and 16 min (48 empty bands, k·p interpolation between the k-points) on 4 vCPUs (Intel Xeon).", "Together these used 98 vCPU-minutes."]}}